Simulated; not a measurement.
{"material": "amorphous Si₀.₆Hf₀.₄O₁.₂₂N₀.₅₂ on 4H-SiC", "family": "amorphous insulators on GaN and silicon carbide", "design": {"channel": "4H-SiC", "host": "Si", "guest": "Hf", "share": 0.4, "nitrogen": 0.3}, "what": "band alignment of amorphous Si₀.₆Hf₀.₄O₁.₂₂N₀.₅₂ on 4H-SiC(0001)", "method": "The line-up is the mean of 10 stacks in r²SCAN, and the insulator's edges are the median of 6 vibrating cells in dielectric-dependent PBE0. All were quenched with the learned potential PET-MAD. The channel's edges are HSE06's, with spin–orbit coupling. The code is our DFT code, but for the channel's lattice and spin–orbit shift and the permittivity, which are VASP's. The interfaces are abrupt, with no interlayer. A stack has a gap if r²SCAN gives it over 0.3 eV at its one k-point. The others are averaged in, and the barriers are unsound if they are the majority. The optical permittivity is from r²SCAN in VASP.", "check_against_measurements": {"summary": "Barriers for holes were compared with 18 photoemission values from three groups, mostly of simple oxides on GaN. A change of insulator within one group's values was 0.63 eV off, against 1.03 eV for predicting no change, but among the metal oxides alone it was hardly better than predicting no change. Barriers for electrons failed the same check (1.6 eV off, no better than no change), and oxynitrides, the interface's own dipole and the other properties are unchecked.", "properties": {"barrier for holes": {"bar": "missed, with an error in a change of 0.63 eV, where 0.5 was allowed and predicting no change gives 1.03", "least_change_taken_as_resolved": "0.65 eV"}}, "failed": {"barrier for electrons": "an error in a change of 1.63 eV, against a bar of 0.50 and 1.60 for predicting no change"}}, "known_limit": "Against 12 measured cases on GaN and SiC, ten of this method's conduction edges were within about 0.8 eV, as often high as low. MgO's was about 3 eV too low, and that of an oxide of Al and Ti 1.5 eV too high. So a change in the barrier for electrons between insulators was no better than predicting none.", "caveats": ["By our own rule, a cell is partly crystallised if its cations' strongest Bragg peak is over half a perfect crystal's. Glassy ones have 0.15 to 0.4 of it, and some lie between.", "The hybrid's gaps of these glasses can miss those of real films by about 2 eV either way. Silica's is 9.9 eV against a measured 8.9 (Afanas'ev and Stesmans, 2000), and MgO's barriers on GaN are 2.3 eV for holes and 0.1 for electrons, against a measured 1.2 and 2.8 (Supardan and colleagues, 2019)."], "against_photoemission": "This very pair wasn't compared. In the check's SiO₂ on 4H-SiC, the insulator's conduction edge over the channel's valence edge is 0.13 eV above one group's measured value, and the barrier for holes is 0.88 eV above one group's measured value. Nitrogen moves the valence edge, and this design may miss by another amount.", "percent_of_stacks_with_a_gap": 100.0, "channel_gap_ev": 3.137, "values": {"electron_barrier_ev": 1.306, "hole_barrier_ev": 1.403, "insulator_gap_ev": 5.846, "density_g_cm3": 5.066, "optical_permittivity": 3.381}, "standard_errors_of_sampling": {"electron_barrier_ev": 0.146, "hole_barrier_ev": 0.146, "insulator_gap_ev": 0.084, "density_g_cm3": 0.055, "optical_permittivity": 0.036}, "partly_crystallised_but_counted_with_the_rest": {"stacks": "0 of 10", "cells_of_the_glass": "0 of 6"}, "definitions": "The barrier for holes is the channel's valence edge less the insulator's, and that for electrons is the insulator's conduction edge less the channel's. By our own rule, the glass's valence edge passes over one filled level for every 20 anions, which in oxides usually puts it 0.2 to 0.7 eV under the highest, and with nitrogen can put it further. Its conduction edge passes over up to as many empty levels that are spread over fewer than ten atoms.", "run_times": ["r²SCAN and HSE06 on the channel's crystal in our DFT code (8 atoms): 8 s on 16 vCPUs (Intel Xeon).", "melt, quench and vibrations of the glass with PET-MAD, 6 runs (115 atoms): 2,382 to 3,202 s each on 4 vCPUs (AMD EPYC).", "r²SCAN relaxation of the glass in our DFT code, 6 runs (115 atoms): 391 to 958 s each on 16 vCPUs (Intel Xeon).", "levels of the glass in our DFT code, once with HSE06 and twice with dielectric-dependent PBE0, 6 runs (115 atoms): 568 to 1,178 s each on 16 vCPUs (Intel Xeon).", "melt and quench of the insulator on the channel with PET-MAD, 10 runs (288 atoms): 1,034 to 2,048 s each on 16 vCPUs (AMD EPYC, Intel Xeon).", "r²SCAN relaxation of the stack in our DFT code, 10 runs (384 atoms): 244 to 732 s each on 16 vCPUs (Intel Xeon)."]}